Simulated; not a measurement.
{"formula": "CaIr2SiAs", "space_group": "P4/nmm", "property": "plasma frequency and Fermi velocity", "method": {"name": "r²SCAN", "program": "The DFT code and BoltzTraP2 26.3.1", "known_error": "In our tests on 28 metals, its plasma frequencies missed the measured ones by 13% in the median and were mostly too high, most of all in the magnets Fe and FeSn, at 1.7 and 2.6 times the measured."}, "notes": ["BoltzTraP2 interpolated the bands from 288 irreducible k-points. The sums over the Fermi surface are at 300 K, without spin–orbit coupling. The plasma frequency is Drude's, unscreened. All electrons are taken to have one mean free path λ, which isn't calculated. Correlations that make electrons heavier are left out."], "structure": {"origin_choice": 2, "cell": {"a": 4.255, "c": 9.601}, "sites": [["Ca", "2c", 0.25, 0.25, 0.2537], ["Ir", "2a", 0.75, 0.25, 0], ["Ir", "2c", 0.25, 0.25, 0.6273], ["Si", "2c", 0.25, 0.25, 0.8745], ["As", "2b", 0.75, 0.25, 0.5]], "relaxed_in": "r²SCAN", "starting_structure": "a calculated one, made by putting other elements into a structure from the Materials Project or the Crystallography Open Database and relaxing it with the learned potential PET-OMat"}, "values": {"plasma_frequency_eV": 4.07, "rms_fermi_velocity_1e5_m_per_s": 4.9, "resistivity_times_mean_free_path_1e-16_ohm_m2": 16.1, "lowest_plasma_frequency_eV": 2.56, "highest_plasma_frequency_eV": 4.65, "resistivity_times_mean_free_path_along_best_axis_1e-16_ohm_m2": 12.7, "resistivity_times_mean_free_path_along_worst_axis_1e-16_ohm_m2": 34.9}, "ground_state": {"method": "r²SCAN", "program": "dft", "energy_above_hull_meV_per_atom": 92, "magnetic_order": "none"}, "notes_on_the_results": {"notes": ["The plasma frequency is 4.65 eV in the ab plane and 2.56 along c, with a root mean square of 4.07. On their own k-mesh, these sums have 0.46 states per eV and atom at the Fermi level.", "The resistivity times λ is 12.7 × 10⁻¹⁶ Ω m² in the ab plane and 34.9 along c, with a harmonic mean of 16.1."]}, "run_times": {"this_property": ["r²SCAN single point with band energies (10 atoms, 256 k-points, bands at 56 k-points): 18 s on 4 vCPUs (AMD EPYC).", "r²SCAN single point with band energies, 4 runs (10 atoms, 256 k-points): from 10 s (bands at 126 k-points) to 16 s (bands at 320 k-points) on 16 vCPUs (AMD EPYC), summing to 52 s.", "BoltzTraP2, band interpolation and Boltzmann transport, 3 runs (10 atoms): from 4 s (7 bands, 56 irreducible k-points) to 11 s (7 bands, 288 irreducible k-points) on 4 vCPUs (AMD EPYC), summing to 22 s.", "Together these used 17 vCPU-minutes."]}}